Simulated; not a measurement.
{"formula": "Cs2PtO2", "space_group": "I4/mmm", "property": "magnetic ordering temperature, exchange couplings and magnons", "method": {"name": "r²SCAN+rVV10 fit to collinear orders' energies, with a classical Monte Carlo", "program": "The DFT code and UppASD 6.0.2", "known_error": "On insulators in our tests, it came within a quarter of the measured ordering temperature for 8 of 17, and was mostly too high."}, "notes": ["The couplings are from the energies of collinear orders, with the relaxed crystal held. 14 runs were made, in cells of up to 20 atoms. The k-meshes have 16 to 36 points.", "The Curie–Weiss temperature is much rougher than an ordering temperature, and can have the wrong sign where couplings compete.", "A coupling's neighbours are the number of such pairs that an atom of its first site has, on average.", "With the same couplings, quantum spins S would have mean-field and Curie–Weiss temperatures (S + 1)/S times as large as these classical ones.", "The values leave out spin–orbit coupling.", "The remaining notes are on the crystal's structure and ground state.", "Without a U, the gap in r²SCAN+rVV10 of a compound with moments on an open d shell can be several times too narrow.", "With spin–orbit coupling a gap in r²SCAN+rVV10 is usually too narrow, so it needn't be nearer the real one than the gap without.", "The magnetic orders were compared without spin–orbit coupling, which is strong on Pt, and can change which is lowest.", "r²SCAN+rVV10 can choose the wrong magnetic order, or give one to a crystal that really has none."], "caution": "Some of these results are doubtful; see the notes after them.", "values": {"neel_temperature_K": 3.6, "mean_field_temperature_K": 8.7, "curie_weiss_temperature_K": -13, "model_keeps_the_order": true, "magnon_bandwidth_meV": 2.9, "fastest_magnon_speed_km_per_s": 1.9, "mean_spins_with_what_they_induce_μB": {"Pt": 2.0}, "chief_couplings": [{"pair": "Pt–Pt", "distance_Å": 4.41, "neighbours": 4, "spins": "half opposed", "J_meV": -0.3}, {"pair": "Pt–Pt", "distance_Å": 6.24, "neighbours": 4, "spins": "opposed", "J_meV": -0.57}, {"pair": "Pt–Pt", "distance_Å": 7.56, "neighbours": 8, "spins": "half opposed", "J_meV": 0.01}, {"pair": "Pt–Pt", "distance_Å": 8.83, "neighbours": 4, "spins": "parallel", "J_meV": -0.01}]}, "structure": {"cell": {"a": 4.414, "c": 13.782}, "sites": [["Cs", "4e", 0, 0, 0.3524], ["Pt", "2a", 0, 0, 0], ["O", "4e", 0, 0, 0.1336]], "relaxed_in": "r²SCAN+rVV10", "starting_structure": "a calculated one, made by putting other elements into a structure from the Materials Project or the Crystallography Open Database and relaxing it with the learned potential PET-OMat"}, "ground_state": {"method": "r²SCAN+rVV10", "program": "dft", "energy_above_hull_meV_per_atom": 0, "magnetic_order": "antiferromagnetic"}, "notes_on_the_results": {"notes": ["They are fitted to E = −Σ J e·e over pairs of unit vectors, so a positive J favours parallel spins. There are 4 couplings, out to 8.8 Å, which take in those of longer bonds. The fit misses the energies by 0.01 meV per spin, where those energies span 2.9 meV per spin.", "All of one atom's couplings add up to: Pt +2.25 meV. In such a sum each counts as positive where it favours this order. In the model, parallel spins lie 2.8 meV per spin above this order, with the structure held.", "In the model this order is stable against every small turn, so no spiral, canting or other order lies lower.", "In one direction its order has next to no stiffness, since its layers or chains are hardly coupled or since couplings cancel, and a lone layer or chain of such spins never quite orders. So the Monte Carlo's figure is only an estimate: the temperature at which the order spreads across the finite sample that was simulated, or across one of its layers. Whether and where the real crystal orders would depend on its anisotropy and on quantum fluctuations, which are left out.", "The magnons are from linear spin-wave theory without anisotropy. The long waves' speed in the slowest direction couldn't be settled."]}, "run_times": {"this_property": ["r²SCAN+rVV10 single point, 8 runs (spin-polarised): from 9 s (10 atoms, 32 k-points) to 22 s (20 atoms, 16 k-points) on 4 vCPUs (Intel Xeon), summing to 1.7 min.", "r²SCAN+rVV10 single point, 6 runs (20 atoms, spin-polarised): from 4 s (24 k-points) to 6 s (18 k-points) on 16 vCPUs, summing to 29 s.", "UppASD, classical Heisenberg Monte Carlo temperature scan with the model's ground state and spin waves (2 spins and 20 couplings per cell, supercells of some thousands of spins): 25 s on 16 vCPUs (AMD EPYC).", "Together these used 21 vCPU-minutes."]}}